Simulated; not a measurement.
{"series": "Core levels after adsorption of CO on monoclinic HfO₂(-111)", "what_changes": "how the surface is ended", "about": "These values are gathered from the members' own records, and the series may have further members that aren't given here. A pair of members is compared in the methods that have both. The methods disagree on it if two put it in opposite orders, each by more than any stated margin, and it's otherwise too close to tell if one is within that margin. Signs are counted likewise. A percentage is null where the mean size is within the margin. Agreement between methods doesn't show that they're right.", "quantities": [{"quantity": "C 1s binding energy from the clean face's vacuum level, in eV", "methods_and_checks": ["Plane-wave PAW DFT in VASP 6.6.1, as the difference of total energies with and without a core hole, corrected on a surface for the hole's periodic images. Each functional takes the same structure, which r²SCAN+rVV10 in our DFT code relaxed, mostly from a learned potential's proposal. Each element's binding energies are tied to one measured line, so the functionals' agreement on their size shows little, and it's their changes between members that test them. The runs have a frozen core, and on our test molecules r²SCAN's 2p shifts of Al, Si, P and S were on average 6 to 7% larger than all-electron PySCF's, by up to 0.6 eV, and some metals' were off by as large a share or more. A small shift whose initial- and final-state parts nearly cancel can be off by a larger one. A member with unlike atoms of an element gives the sort that its note names. Unless the quantity names an element, that atom can be of another element from one member to the next, as the one that binds comes first. Outside metals each face has its own zero, its vacuum level, so a change of binding energy between faces includes that of their potentials, and spectra wouldn't show it as it stands. Members can differ in their site and coverage, and their own records have the known errors."], "members": [{"member": "bare monoclinic HfO₂(-111)", "note": "1s of C in CO, bonded to O, and to Hf of the surface; its own record has a doubt; its sort is unchecked against measurements. Its energy was slow to settle, probably as electrons drifted into a level that the hole pulls down, so every functional's value may include some or all of that transfer. Its values, but for PBEsol's, are from a second start, which stops sooner, with less transfer of electrons, and where a transfer is real the first may be the better.", "HSE06": 294.74, "PBEsol": 293.74}, {"member": "hydroxylated monoclinic HfO₂(-111), with 2.3 terminal OH and 2.3 bridging OH per nm²", "note": "1s of C in CO, bonded to O, and to Hf of the surface; its own record has a doubt; its sort is unchecked against measurements. Its energy was slow to settle, probably as electrons drifted into a level that the hole pulls down, so every functional's value may include some or all of that transfer.", "r²SCAN": 293.53, "HSE06": 294.31, "PBEsol": 293.38}]}, {"quantity": "shift from free CO's C bonded to O, in eV", "methods_and_checks": ["Plane-wave PAW DFT in VASP 6.6.1, as the difference of total energies with and without a core hole, corrected on a surface for the hole's periodic images. Each functional takes the same structure, which r²SCAN+rVV10 in our DFT code relaxed, mostly from a learned potential's proposal. Each element's binding energies are tied to one measured line, so the functionals' agreement on their size shows little, and it's their changes between members that test them. The runs have a frozen core, and on our test molecules r²SCAN's 2p shifts of Al, Si, P and S were on average 6 to 7% larger than all-electron PySCF's, by up to 0.6 eV, and some metals' were off by as large a share or more. A small shift whose initial- and final-state parts nearly cancel can be off by a larger one. A member with unlike atoms of an element gives the sort that its note names. Unless the quantity names an element, that atom can be of another element from one member to the next, as the one that binds comes first. Outside metals each face has its own zero, its vacuum level, so a change of binding energy between faces includes that of their potentials, and spectra wouldn't show it as it stands. Members can differ in their site and coverage, and their own records have the known errors."], "members": [{"member": "bare monoclinic HfO₂(-111)", "note": "1s of C in CO, bonded to O, and to Hf of the surface; counted from free CO's C bonded to O; its own record has a doubt; its sort is unchecked against measurements. Its energy was slow to settle, probably as electrons drifted into a level that the hole pulls down, so every functional's value may include some or all of that transfer. Its values, but for PBEsol's, are from a second start, which stops sooner, with less transfer of electrons, and where a transfer is real the first may be the better.", "HSE06": -1.78, "PBEsol": -2.65}, {"member": "hydroxylated monoclinic HfO₂(-111), with 2.3 terminal OH and 2.3 bridging OH per nm²", "note": "1s of C in CO, bonded to O, and to Hf of the surface; counted from free CO's C bonded to O; its own record has a doubt; its sort is unchecked against measurements. Its energy was slow to settle, probably as electrons drifted into a level that the hole pulls down, so every functional's value may include some or all of that transfer.", "r²SCAN": -2.81, "HSE06": -2.2, "PBEsol": -3.01}]}, {"quantity": "O 1s binding energy from the clean face's vacuum level, in eV", "methods_and_checks": ["Plane-wave PAW DFT in VASP 6.6.1, as the difference of total energies with and without a core hole, corrected on a surface for the hole's periodic images. Each functional takes the same structure, which r²SCAN+rVV10 in our DFT code relaxed, mostly from a learned potential's proposal. Each element's binding energies are tied to one measured line, so the functionals' agreement on their size shows little, and it's their changes between members that test them. The runs have a frozen core, and on our test molecules r²SCAN's 2p shifts of Al, Si, P and S were on average 6 to 7% larger than all-electron PySCF's, by up to 0.6 eV, and some metals' were off by as large a share or more. A small shift whose initial- and final-state parts nearly cancel can be off by a larger one. A member with unlike atoms of an element gives the sort that its note names. Unless the quantity names an element, that atom can be of another element from one member to the next, as the one that binds comes first. Outside metals each face has its own zero, its vacuum level, so a change of binding energy between faces includes that of their potentials, and spectra wouldn't show it as it stands. Members can differ in their site and coverage, and their own records have the known errors."], "members": [{"member": "bare monoclinic HfO₂(-111)", "note": "1s of O in CO, bonded to C; its own record has a doubt; its sort is unchecked against measurements. Its energy was slow to settle, probably as electrons drifted into a level that the hole pulls down, so every functional's value may include some or all of that transfer.", "r²SCAN": 540.75, "HSE06": 541.09, "PBEsol": 540.61}, {"member": "hydroxylated monoclinic HfO₂(-111), with 2.3 terminal OH and 2.3 bridging OH per nm²", "note": "1s of O in CO, bonded to C; its own record has a doubt; its sort is unchecked against measurements. Its energy was slow to settle, probably as electrons drifted into a level that the hole pulls down, so every functional's value may include some or all of that transfer.", "r²SCAN": 540.46, "HSE06": 540.78, "PBEsol": 540.32}], "agreement": {"margin": 0.1, "all methods": {"on_each_member's_sign": {"agree": 2, "disagree": 0}, "on_each_pair's_order": {"agree": 1, "disagree": 0}}, "HSE06 against r²SCAN": {"on_each_member's_sign": {"agree": 2, "disagree": 0}, "on_each_pair's_order": {"agree": 1, "disagree": 0}, "mean_difference": 0.33, "mean_absolute_difference_as_percent_of_the_mean_size": 0.1, "mean_absolute_difference_in_changes_between_members_as_percent_of_their_mean_size": 6.9}, "PBEsol against r²SCAN": {"on_each_member's_sign": {"agree": 2, "disagree": 0}, "on_each_pair's_order": {"agree": 1, "disagree": 0}, "mean_difference": -0.14, "mean_absolute_difference_as_percent_of_the_mean_size": 0.0, "mean_absolute_difference_in_changes_between_members_as_percent_of_their_mean_size": 0.0}}}, {"quantity": "shift from free CO's O bonded to C, in eV", "methods_and_checks": ["Plane-wave PAW DFT in VASP 6.6.1, as the difference of total energies with and without a core hole, corrected on a surface for the hole's periodic images. Each functional takes the same structure, which r²SCAN+rVV10 in our DFT code relaxed, mostly from a learned potential's proposal. Each element's binding energies are tied to one measured line, so the functionals' agreement on their size shows little, and it's their changes between members that test them. The runs have a frozen core, and on our test molecules r²SCAN's 2p shifts of Al, Si, P and S were on average 6 to 7% larger than all-electron PySCF's, by up to 0.6 eV, and some metals' were off by as large a share or more. A small shift whose initial- and final-state parts nearly cancel can be off by a larger one. A member with unlike atoms of an element gives the sort that its note names. Unless the quantity names an element, that atom can be of another element from one member to the next, as the one that binds comes first. Outside metals each face has its own zero, its vacuum level, so a change of binding energy between faces includes that of their potentials, and spectra wouldn't show it as it stands. Members can differ in their site and coverage, and their own records have the known errors."], "members": [{"member": "bare monoclinic HfO₂(-111)", "note": "1s of O in CO, bonded to C; counted from free CO's O bonded to C; its own record has a doubt; its sort is unchecked against measurements. Its energy was slow to settle, probably as electrons drifted into a level that the hole pulls down, so every functional's value may include some or all of that transfer.", "r²SCAN": -1.9, "HSE06": -1.52, "PBEsol": -2.13}, {"member": "hydroxylated monoclinic HfO₂(-111), with 2.3 terminal OH and 2.3 bridging OH per nm²", "note": "1s of O in CO, bonded to C; counted from free CO's O bonded to C; its own record has a doubt; its sort is unchecked against measurements. Its energy was slow to settle, probably as electrons drifted into a level that the hole pulls down, so every functional's value may include some or all of that transfer.", "r²SCAN": -2.19, "HSE06": -1.82, "PBEsol": -2.42}], "agreement": {"margin": 0.1, "all methods": {"on_each_member's_sign": {"agree": 2, "disagree": 0}, "on_each_pair's_order": {"agree": 1, "disagree": 0}}, "HSE06 against r²SCAN": {"on_each_member's_sign": {"agree": 2, "disagree": 0}, "on_each_pair's_order": {"agree": 1, "disagree": 0}, "mean_difference": 0.375, "mean_absolute_difference_as_percent_of_the_mean_size": 18.3, "mean_absolute_difference_in_changes_between_members_as_percent_of_their_mean_size": 3.4}, "PBEsol against r²SCAN": {"on_each_member's_sign": {"agree": 2, "disagree": 0}, "on_each_pair's_order": {"agree": 1, "disagree": 0}, "mean_difference": -0.23, "mean_absolute_difference_as_percent_of_the_mean_size": 11.2, "mean_absolute_difference_in_changes_between_members_as_percent_of_their_mean_size": 0.0}}}, {"quantity": "shift from the substrate's own line, of a surface atom that the species has changed, in eV", "methods_and_checks": ["Plane-wave PAW DFT in VASP 6.6.1, as the difference of total energies with and without a core hole, corrected on a surface for the hole's periodic images. Each functional takes the same structure, which r²SCAN+rVV10 in our DFT code relaxed, mostly from a learned potential's proposal. Each element's binding energies are tied to one measured line, so the functionals' agreement on their size shows little, and it's their changes between members that test them. The runs have a frozen core, and on our test molecules r²SCAN's 2p shifts of Al, Si, P and S were on average 6 to 7% larger than all-electron PySCF's, by up to 0.6 eV, and some metals' were off by as large a share or more. A small shift whose initial- and final-state parts nearly cancel can be off by a larger one. A member with unlike atoms of an element gives the sort that its note names. Unless the quantity names an element, that atom can be of another element from one member to the next, as the one that binds comes first. Outside metals each face has its own zero, its vacuum level, so a change of binding energy between faces includes that of their potentials, and spectra wouldn't show it as it stands. Members can differ in their site and coverage, and their own records have the known errors."], "members": [{"member": "bare monoclinic HfO₂(-111)", "note": "4f7/2 of surface Hf bonded to 6 O, and to C of the species; its sort is unchecked against measurements", "r²SCAN": 0.26, "HSE06": 0.29, "PBEsol": 0.24}, {"member": "hydroxylated monoclinic HfO₂(-111), with 2.3 terminal OH and 2.3 bridging OH per nm²", "note": "4f7/2 of surface Hf bonded to 6 O, and to C of the species; its sort is unchecked against measurements", "r²SCAN": -0.15, "HSE06": -0.15, "PBEsol": -0.15}], "agreement": {"margin": 0.1, "all methods": {"on_each_member's_sign": {"agree": 2, "disagree": 0}, "on_each_pair's_order": {"agree": 1, "disagree": 0}}, "HSE06 against r²SCAN": {"on_each_member's_sign": {"agree": 2, "disagree": 0}, "on_each_pair's_order": {"agree": 1, "disagree": 0}, "mean_difference": 0.015, "mean_absolute_difference_as_percent_of_the_mean_size": 7.3, "mean_absolute_difference_in_changes_between_members_as_percent_of_their_mean_size": 7.3}, "PBEsol against r²SCAN": {"on_each_member's_sign": {"agree": 2, "disagree": 0}, "on_each_pair's_order": {"agree": 1, "disagree": 0}, "mean_difference": -0.01, "mean_absolute_difference_as_percent_of_the_mean_size": 4.9, "mean_absolute_difference_in_changes_between_members_as_percent_of_their_mean_size": 4.9}}}]}